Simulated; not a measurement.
{"material": "amorphous Y₃₉Si₃₃Al₂₈ oxide", "nominal_atomic_percent": {"Al": 10.51, "O": 62.48, "Si": 12.38, "Y": 14.63}, "how_its_cells_were_made": "The learned potential PET-MAD-S 1.6 cooled 6 melts of about 98 atoms (starting temperature 3800 to 4300 K) at 84 to 94 K/ps, with its pressure corrected to DFT's, to 45% of their starting temperature, and then to 300 K in a few ps. VASP, in r²SCAN+rVV10 without spin, then relaxed each glass's atoms and volume at 0 K. Springs kept the hot anions from pairing. So fast a quench leaves more disorder than a real glass has, and the composition may really crystallise or unmix.", "cell": "Number 3 of 6. One cell's values scatter about the glass's.", "atoms_in_the_cell": {"Al": 11, "O": 63, "Si": 12, "Y": 15}, "structure": {"method": "A learned potential's quench, last relaxed in r²SCAN+rVV10 by our DFT code.", "cubic_cell_side_angstrom": 10.919, "positions_angstrom": {"Al": [[7.94, 0.35, 3.06], [6.66, 0.02, 6.18], [3.3, 5.17, 1.25], [7.15, 5.3, 8.24], [9.7, 1.53, 5.19], [0.62, 8.41, 9.29], [3.87, 1.61, 6.89], [6.67, 3.48, 10.66], [0.75, 5.89, 3.11], [9.91, 6.75, 1.02], [7.55, 8.96, 0.89]], "O": [[1.97, 3.15, 8.38], [8.31, 7.36, 0.86], [7.62, 3.87, 7.34], [9.68, 5.89, 6.03], [1.22, 10.12, 4.12], [1.12, 4.6, 4.18], [8.54, 6.2, 8.85], [6.03, 4.85, 9.63], [9.49, 0.4, 3.83], [10.07, 5.65, 2.4], [2.63, 8.59, 6.28], [4.52, 1.72, 8.48], [4.67, 6.05, 0.49], [10.32, 8.83, 6.02], [7.95, 10.15, 10.64], [4.46, 10.04, 3.69], [4.76, 7.15, 9.2], [8.01, 4.28, 0.55], [1.8, 5.26, 6.76], [0.64, 1.84, 4.6], [5.18, 10.79, 10.34], [6.72, 6.42, 6.94], [6.34, 6.47, 3.42], [4.42, 7.29, 4.77], [3.09, 1.15, 4.15], [9.21, 3.24, 4.68], [10.66, 2.71, 1.07], [7.53, 1.77, 2.12], [6.57, 0.15, 4.16], [2.83, 8.72, 1.7], [1.28, 1.47, 10.45], [5.31, 4.75, 5.16], [1.4, 0.93, 2.18], [6.81, 2.02, 9.77], [4.0, 9.42, 8.25], [0.08, 7.01, 8.37], [4.06, 5.04, 8.07], [1.9, 7.99, 10.41], [3.29, 3.14, 6.22], [2.56, 0.4, 6.94], [0.08, 8.1, 1.52], [5.94, 8.38, 1.22], [2.98, 5.01, 10.29], [7.06, 4.04, 3.13], [1.85, 6.29, 1.66], [3.96, 5.3, 2.99], [10.26, 0.07, 0.79], [5.56, 3.37, 1.09], [10.49, 4.3, 8.58], [9.75, 0.63, 9.19], [5.11, 2.09, 3.32], [10.11, 9.02, 9.95], [2.41, 3.7, 1.61], [8.03, 9.65, 2.44], [1.31, 9.69, 8.32], [5.03, 0.86, 5.8], [8.19, 0.9, 6.06], [10.6, 5.83, 10.62], [6.64, 0.29, 7.98], [10.35, 1.98, 6.87], [8.32, 7.97, 4.49], [0.93, 7.39, 4.02], [6.45, 9.14, 6.15]], "Si": [[2.68, 9.76, 7.43], [0.46, 1.25, 0.91], [10.09, 5.78, 9.06], [2.82, 4.19, 7.42], [4.42, 5.61, 9.67], [4.81, 0.64, 4.14], [9.49, 10.45, 10.35], [4.98, 5.89, 4.12], [6.27, 2.8, 2.43], [1.63, 7.84, 1.09], [1.51, 0.74, 3.8], [5.7, 0.87, 9.21]], "Y": [[6.4, 8.68, 3.79], [4.88, 7.69, 7.03], [10.88, 4.03, 6.13], [4.32, 8.86, 10.67], [1.19, 3.79, 10.47], [2.82, 8.67, 3.92], [0.74, 7.17, 6.21], [8.48, 7.87, 6.59], [8.34, 1.88, 8.0], [2.88, 3.41, 3.75], [10.09, 9.07, 3.81], [6.65, 5.97, 1.33], [0.85, 1.13, 8.3], [9.2, 3.58, 2.36], [7.56, 4.77, 5.29]]}}, "density": {"method": "The volume that VASP's r²SCAN+rVV10 gave after the learned potential's quench.", "known_error": "It was 4% from the measured density (root mean square) in 45 oxide glasses and dense films.", "g_per_cm3": 3.79}, "thermal_conductivity": {"method": "Calculated by the harmonic theory of Allen and Feldman, in r²SCAN+rVV10 without spin, by our plane-wave PAW DFT code. That relaxed the cell's atoms again at its volume, to 0.003 eV/Å, and found its force constants by perturbation theory, at 500 eV and Γ. They were interpolated to 4×4×4 wavevectors, with the long-ranged forces of the Born charges. A mode's diffusivity sums its couplings to the others by the heat flux, and we gave that sum's delta function a Gaussian's standard deviation of 1.3 meV, which is four spacings of the lower half of the modes. The modes have Bose–Einstein statistics, and the structure is frozen at every temperature. Anharmonicity, the long free paths of sound waves, any electrons' heat and a film's interfaces are left out.", "known_error": "It usually reads low, and it failed its check on films. For about 55 bulk oxide glasses at room temperature, it gave a median 0.8 of the measured value, and 0.65 to 1.1 for eight in ten. About a quarter of those were measured as diffusivities, which we multiplied by our own heat capacities. For 19 oxide and nitride films the median was 0.8 too, but that range was 0.5 to 1.6, and it predicted the changes between one laboratory's films no better than assuming none. In–Zn and In–Ga–Zn oxides read 0.45 to 0.75, and no oxide of Hf or Zr could be checked. Other temperatures are nearly unchecked, and the cold values can be much lower still, as Si₃N₄'s was at 100 K.", "at_300_k_w_per_m_k": 0.831, "along_x_y_and_z_at_300_k_w_per_m_k": [0.858, 0.766, 0.87], "by_temperature_w_per_m_k": {"100 K": 0.406, "150 K": 0.571, "200 K": 0.688, "250 K": 0.771, "300 K": 0.831, "400 K": 0.909, "500 K": 0.955, "600 K": 0.983}}, "dielectric_response": {"method": "Perturbation theory in r²SCAN+rVV10 by our DFT code, on a shifted 2×2×2 mesh, with the ions' part from the harmonic modes at Γ. One soft mode can dominate that part in a cell.", "known_error": "These weren't themselves checked against measurements. In 356 oxide cells both constants were a median 2% above those of a method in VASP, whose static constant erred by about 25% against measured oxides. That one was 1.6 to 1.8 times too high for five of nine films with much La or Zr, and only 0.4 to 0.6 of the four highest measured constants, those of Nb₂O₅, SrTa₂O₆, LaLuO₃ and a bismuth borate.", "electronic_dielectric_constant": 3.03, "static_dielectric_constant": 9.89, "mean_born_charges_e": {"Al": 2.72, "O": -1.95, "Si": 3.26, "Y": 3.61}}, "run_times": ["r²SCAN+rVV10 relaxation, perturbation theory with a field and Allen–Feldman sums in our DFT code (101 atoms): 447 s on 16 vCPUs (AMD EPYC)."]}